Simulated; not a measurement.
{"formula": "Cu3Au2Zn2", "space_group": "C2/m", "property": "Mössbauer parameters", "of": {"nucleus": "197Au"}, "method": {"name": "r²SCAN", "program": "dft", "known_error": "Those of linear gold(I) were 11 to 38% too small, and those of square-planar gold(III) up to 1.9 mm/s off, most of all where the measured one is near zero."}, "notes": ["Spin–orbit coupling is left out, which can move the gradients at and beside Au. In our tests it moved some heavy elements' by next to nothing, and Bi's in Bi₂Se₃ by over half."], "structure": {"cell": {"a": 12.335, "b": 2.743, "c": 6.569, "beta": 118.44}, "sites": [["Cu", "2a", 0, 0, 0], ["Cu", "4i", 0.3015, 0, 0.7228], ["Au", "4i", 0.3646, 0, 0.1782], ["Zn", "4i", 0.0815, 0, 0.4237]], "relaxed_in": "r²SCAN", "starting_structure": "a calculated one from the Alexandria database"}, "values": {"sites": {"Au": {"isomer_shift_mm_per_s": null, "quadrupole_splitting_mm_per_s": -1.65, "Vzz_1e21_V_per_m2": -15.0, "asymmetry": 0.5, "Vzz_axis": "along b (towards a neighbouring Au)"}}}, "ground_state": {"method": "r²SCAN", "program": "dft", "energy_above_hull_meV_per_atom": 75, "magnetic_order": "none"}, "notes_on_the_results": {"notes": ["The parameters are for atoms at rest. Velocities are for the γ ray of 77.3 keV. The splitting has the sign of eQVzz, for the ground level's tabulated quadrupole moment Q of +547 mb (Stone, IAEA, INDC(NDS)-0833, 2021).", "At Au the isomer shift comes out as +1.37 mm/s.", "By Löwdin's projections in the DFT code, Au's d orbitals hold 9.76 electrons, and dxy + dx²−y² − (dxz + dyz)/2 − dz² is +0.02, with z along the axis of Vzz. These counts move charge from anions to cations, so they compare only between sites with like neighbours, and to about 0.03 electron. A positive imbalance makes Vzz more positive, but uneven p orbitals, which aren't counted, often outweigh it.", "The isomer shift is against a source in Pt, from the density at the nucleus by a straight line that is fitted to the measured shifts of 12 sites. It misses those by nearly a fifth of their range, so the shift isn't given as a value.", "The remaining notes are on the crystal's structure and ground state.", "The crystal's relaxation began in space group P-1 with 7 atoms in the primitive cell, and ended within 0.03 Å of the higher symmetry of space group C2/m."]}, "run_times": {"this_property": ["r²SCAN single point with electric field gradients (7 atoms, 4,032 k-points): 2.3 min on 16 vCPUs (Intel Xeon).", "r²SCAN single point with electric field gradients on a coarser k-mesh as a check (7 atoms, 2,080 k-points): 2.2 min on 16 vCPUs (Intel Xeon).", "r²SCAN single point (7 atoms, 960 k-points): 28 s on 16 vCPUs (AMD EPYC).", "Together these used 79 vCPU-minutes."]}}